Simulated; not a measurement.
{"formula": "C9H10Cl2N2", "space_group": "P-1", "property": "refractive index and optical absorption", "method": {"name": "r²SCAN+rVV10 by independent particles, moved to HSE06's gap, without excitons, local fields, phonons or spin–orbit coupling", "program": "dft", "known_error": "In our tests on three crystals of molecules or rare-gas atoms the refractive index was 6 to 9% too high, partly because their relaxed cells are denser than the measured ones."}, "notes": ["Local fields, which are strong in a molecule or a molecular ion, would lower the index most along its bonds, and can halve the birefringence.", "The onsets rest on HSE06's gap, which is too narrow in such crystals, and leave out excitons, which lower a real edge and so take back much of that error, or reverse it. In our two tests, that gap lay 0.3 and 0.4 eV above the measured edge of absorption.", "Coordinates of k are in the reciprocal axes of the conventional cell.", "The remaining notes are on the crystal's structure and ground state.", "In a crystal of molecules, the gap in r²SCAN+rVV10 was typically 35 to 45% narrower than by G₀W₀ in our tests."], "values": {"refractive_index_at_long_wavelengths": 1.87, "electronic_permittivity": 3.49, "refractive_index_at_589_nm": 1.95, "refractive_index_at_589_nm_by_polarisation": {"at 34° from c": 1.65, "at 57° from a": 1.99, "at 34° from b": 2.16}, "birefringence_at_long_wavelengths": 0.424, "birefringence_at_589_nm": 0.504, "abbe_number": 13, "onset_of_direct_absorption_at_1_per_μm_eV": 3.25, "onset_above_band_gap_eV": 0.01, "onset_of_direct_absorption_at_10_per_μm_eV": 3.61, "direct_absorption_at_589_nm_per_μm": 0, "efficiency_of_an_ideal_solar_cell_0.5_μm_thick_by_direct_absorption_percent": 2.5}, "structure": {"cell": {"a": 7.951, "b": 8.223, "c": 8.37, "alpha": 74.52, "beta": 78.67, "gamma": 61.43}, "sites": [["C", "2i", 0.0257, 0.2221, 0.3371], ["C", "2i", 0.0769, 0.902, 0.2376], ["C", "2i", 0.0601, 0.2576, 0.8588], ["C", "2i", 0.096, 0.7428, 0.1878], ["C", "2i", 0.1066, 0.9388, 0.7618], ["C", "2i", 0.1296, 0.7793, 0.7101], ["C", "2i", 0.2081, 0.0653, 0.3351], ["C", "2i", 0.2334, 0.908, 0.2865], ["C", "2i", 0.2363, 0.0975, 0.8586], ["H", "2i", -0.0076, 0.6557, 0.6215], ["H", "2i", 0.049, 0.3775, 0.8983], ["H", "2i", 0.235, 0.6201, 0.1858], ["H", "2i", 0.3265, 0.0712, 0.3745], ["H", "2i", 0.3145, 0.5271, 0.6371], ["H", "2i", 0.3733, 0.7865, 0.2858], ["H", "2i", 0.3632, 0.0865, 0.899], ["H", "2i", 0.3532, 0.5335, 0.8249], ["H", "2i", 0.388, 0.8278, 0.8334], ["H", "2i", 0.4289, 0.6505, 0.6439], ["N", "2i", 0.2552, 0.9466, 0.8125], ["N", "2i", 0.3161, 0.6176, 0.705], ["Cl", "2i", 0.3375, 0.3432, 0.5027], ["Cl", "2i", 0.3774, 0.3402, 0.0351]], "relaxed_in": "r²SCAN+rVV10", "starting_structure": "a measured one from the Crystallography Open Database"}, "ground_state": {"method": "r²SCAN+rVV10", "program": "dft", "energy_above_hull_meV_per_atom": 193, "magnetic_order": "none"}, "notes_on_the_results": {"notes": ["Every transition is moved up by 0.75 eV, which makes the least direct gap 3.23 eV, as in HSE06. That is also its band gap.", "The transition across r²SCAN+rVV10's least direct gap, at the zone-boundary point k = (0, 0, 0.5), is weak: its Kane energy 2|p|²/m is 0.23 eV, as a mean over polarisations. The first transition at that point whose mean Kane energy is 1 eV or more lies 1.39 eV higher.", "Some polarisation reaches 1 per μm at 3.23 eV, and at 3.56 eV all of them do, a spread of 0.33 eV. The first polarisation lies at 53° from a and the last at 13° from c, 88° apart.", "Up to 10 eV, the mean ε₂, smoothed by 0.1 eV, has peaks of 2.6 at 3.9 eV, 4.1 at 5.0 eV, 3.4 at 6.1 eV and 2.4 at 8.2 eV.", "The remaining notes are on the crystal's structure and ground state.", "Its volume ends 6% smaller than in the measured structure from which it began. The calculation leaves out thermal and zero-point expansion."]}, "run_times": {"this_property": ["HSE06 single point with band energies (46 atoms, 3×3×3 k-mesh, bands at 8 k-points): 27 s on 32 vCPUs (AMD EPYC).", "r²SCAN+rVV10 single point with independent-particle optics (46 atoms, 48 k-points, 182 bands, k·p interpolation between the k-points): 39 s on 16 vCPUs (AMD EPYC).", "r²SCAN+rVV10 single point with independent-particle optics (46 atoms, 48 k-points, 1 k-point for the optics, 60 empty bands): 30 s on 16 vCPUs (AMD EPYC).", "Together these used 33 vCPU-minutes."]}}